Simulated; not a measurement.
{"formula": "Ba2NbWN5", "space_group": "Cmc2_1", "property": "surface energy and band edges", "of": {"face": "(0 0 1)", "terminations": ["Ba, with N at 0.47 Å beneath it as cut", "N, with Ba at 0.12 Å beneath it as cut"]}, "method": {"name": "r²SCAN on a slab", "program": "dft"}, "notes": ["The cut breaks 22.7 Ba–N (2.87 to 3.18 Å) bonds per nm², for the two new faces together.", "The slab's two sides differ, so its energy and stress are their means, and any pair of numbers is in the order of the terminations.", "The slab is bare and stoichiometric. A learned potential (PET-OMat) chose its cut.", "The values leave out spin–orbit coupling.", "The remaining notes are on the crystal's structure and ground state.", "The gap in r²SCAN is typically 20 to 30% too narrow, by our tests."], "caution": "Some of these results are doubtful; see the notes after them.", "structure": {"cell": {"a": 3.374, "b": 15.657, "c": 11.48}, "sites": [["Ba", "4a", 0, 0.1148, 0], ["Ba", "4a", 0, 0.1362, 0.3577], ["Nb", "4a", 0, 0.2155, 0.6429], ["W", "4a", 0, 0.4423, 0.2332], ["N", "4a", 0, 0.0366, 0.6557], ["N", "4a", 0, 0.2919, 0.0411], ["N", "4a", 0, 0.328, 0.2787], ["N", "4a", 0, 0.329, 0.6733], ["N", "4a", 0, 0.498, 0.3684]], "relaxed_in": "r²SCAN", "starting_structure": "a calculated one from the Alexandria database", "slab": {"atoms": 36, "thickness_A": 23.0, "surface_cell": {"a": 3.37, "b": 8.01, "gamma": 77.8}}}, "values": {"mean_surface_energy_J_per_m2": null, "ionisation_energy_eV": null, "electron_affinity_eV": null}, "ground_state": {"method": "r²SCAN", "program": "dft", "energy_above_hull_meV_per_atom": 32, "magnetic_order": "none"}, "notes_on_the_results": {"notes": ["As cut, the slab has an electric field inside, from a polar cut or from charge that passes between its sides, and it wasn't relaxed. Another termination of this face needn't have one. Such a field tilts a slab's levels, and makes its energy depend on its thickness. So its figures are unreliable, and none is given as a value."], "on_the_method": {"known_error": "None applies, since it gives no value."}}, "run_times": {"this_property": ["The learned potential PET-OMat, first guess at the structure, which DFT may not use (18 atoms): 14 s on 4 vCPUs (AMD EPYC).", "The learned potential PET-OMat, screening and relaxations of candidate slabs, 5 runs (at most 128 atoms): from 71 s (1 face) to 9.9 min (13 faces) on 16 vCPUs, summing to 19 min.", "r²SCAN relaxation in a fixed cell, 4 runs (cell with vacuum): from 20 s (36 atoms, 10 k-points, 7 steps) to 5.9 min (180 atoms, 4 k-points, 10 steps) on 16 vCPUs, summing to 11 min.", "r²SCAN single point, 6 runs: from 26 s (18 atoms, 48 k-points) to 73 s (36 atoms, 12 k-points, cell with vacuum) on 4 vCPUs (Intel Xeon), summing to 4.1 min.", "r²SCAN single point, 14 runs: from 19 s (36 atoms, 3×3×3 k-mesh) to 12 min (72 atoms, 63 k-points, cell with vacuum) on 16 vCPUs (Intel Xeon), summing to 34 min.", "r²SCAN single point with band energies, 2 runs (cell with vacuum): 1.7 min (54 atoms, 12 k-points, bands at 23 k-points) and 8.2 min (180 atoms, 4 k-points, bands at 12 k-points) on 16 vCPUs (Intel Xeon).", "r²SCAN single point with band energies, 2 runs (18 atoms, bands at 1 k-point): 22 s (24 k-points) and 29 s (40 k-points) on 4 vCPUs (Intel Xeon).", "HSE06 single point with band energies (18 atoms, 40 k-points, bands at 5 k-points): 51 s on 16 vCPUs (Intel Xeon).", "HSE06 single point, 2 runs (cell with vacuum): 1.7 min (36 atoms, 8 k-points) and 8.2 min (126 atoms, 2 k-points) on 16 vCPUs (Intel Xeon).", "Together these used 23 vCPU-hours.", "These runs were for 5 cuts of its faces together."]}}